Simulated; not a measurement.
{"formula": "Y3Sc2Al3O12", "space_group": "Ia-3d", "property": "pair of antisites", "of": {"defect": "Al and Sc on each other's sites", "charge": 0}, "method": {"name": "r²SCAN supercell, relaxed in a fixed cell", "program": "dft", "known_error": "It wasn't checked against measurement; in our tests larger cells changed it by up to 0.52 eV, and may change it by more where the two atoms aren't neighbours or leave their sites."}, "notes": ["Two nearby atoms of unlike elements, from among Al, Sc and Y, were exchanged in a supercell of 80 atoms that repeats every 10.7 Å, and all atoms were relaxed in the fixed cell.", "Only the neutral defect was calculated, though in a crystal with a gap a charged one may cost less.", "The remaining notes are on the crystal's structure and ground state.", "The gap in r²SCAN is typically 20 to 30% too narrow, by our tests."], "values": {"energy_to_exchange_two_nearby_atoms_eV": 1.13}, "structure": {"cell": {"a": 12.333}, "sites": [["Y", "24c", 0.125, 0, 0.25], ["Sc", "16a", 0, 0, 0], ["Al", "24d", 0.375, 0, 0.25], ["O", "96h", 0.0315, 0.0568, 0.6568]], "relaxed_in": "r²SCAN", "starting_structure": "a calculated one from the Materials Project"}, "ground_state": {"method": "r²SCAN", "program": "dft", "energy_above_hull_meV_per_atom": 0, "magnetic_order": "none"}, "notes_on_the_results": {"notes": ["The cheapest pair is Al–Sc (3.45 Å), whose exchange takes 1.13 eV.", "The mean distance to the atoms that were nearest to each site goes from 1.77 to 1.95 Å with Sc on Al's site (4 O) and from 2.09 to 1.95 Å with Al on Sc's site (6 O).", "The crystal's gap in r²SCAN is 4.96 eV, and the swap leaves no level deep in it, and no free electrons or holes.", "A learned potential (PET-OMat) gave DFT its first guesses, and found no other low minimum by pushing the atoms around this pair, leaving aside any in which it goes back. Also relaxed: Sc–Y (3.45 Å), 0.53 eV higher. A further pair was relaxed only with that potential, which puts Al–Y (3.08 Å) higher, though it can misrank them."]}, "run_times": {"this_property": ["The learned potential PET-OMat, relaxations of a supercell with an antisite pair (80 atoms, 3 defect positions): 62 s on 16 vCPUs (AMD EPYC).", "r²SCAN relaxation in a fixed cell, 3 runs (80 atoms, 2×2×2 k-mesh): from 22 s (4 steps) to 31 s (5 steps) on 16 vCPUs (AMD EPYC), summing to 80 s.", "r²SCAN single point, 6 runs (80 atoms): from 9 s to 41 s (both of those: 3×3×3 k-mesh) on 16 vCPUs (AMD EPYC), summing to 3.2 min.", "r²SCAN single point (80 atoms, 2×2×2 k-mesh): 18 s on 4 vCPUs (Intel Xeon 6975P-C).", "Together these used 90 vCPU-minutes.", "Its runs, timed or not, include those on the perfect crystal."]}}